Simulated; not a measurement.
{"formula": "Rb2Y2USe6", "space_group": "C2/m", "property": "effective masses", "method": {"name": "r²SCAN+rVV10 without spin–orbit coupling or phonons, as the bare bands' conductivity masses, averaged over each edge's carriers at 300 K", "program": "The DFT code and BoltzTraP2 26.3.1"}, "notes": ["A carrier's mass is the harmonic mean over directions.", "The distance to the next band is the least at one k-point, among the states within 0.1 eV of the edge.", "The masses are averaged over magnetic domains.", "The moments are held in their order, which a real crystal may have lost at 300 K. Another order, even of nearly the same energy, can halve or double a heavy mass.", "Values are capped at 50 mₑ. A heavier mass is only rough, and the interpolation's noise can make it far too light.", "In reality an actinide's 5f bands are much changed by spin–orbit coupling and by correlation, which are left out, so the figures for any edge that is made of them are only a rough guide.", "The remaining notes are on the crystal's structure and ground state.", "A partly filled 5f shell has several states in r²SCAN, and a calculation can end in one that is up to 0.1 eV per atom above the lowest, with another gap and another ranking of the magnetic orders.", "The ground state's moments on uranium are the spins alone, without the orbital moments that spin–orbit coupling brings. The real moments on uranium, and their order, may be quite different, or they may vanish.", "r²SCAN puts the filled 5f levels of uranium too high and the empty ones too low, so the real gap may be much wider than r²SCAN's.", "r²SCAN+rVV10 can choose the wrong magnetic order, or give one to a crystal that really has none."], "caution": "Some of these results are doubtful; see the notes after them.", "structure": {"cell": {"a": 7.183, "b": 12.446, "c": 8.416, "beta": 106.68}, "sites": [["Rb", "4g", 0, 0.1678, 0], ["Y", "4h", 0, 0.3332, 0.5], ["U", "2c", 0, 0, 0.5], ["Se", "4i", 0.2649, 0, 0.3054], ["Se", "8j", 0.2313, 0.1652, 0.6953]], "relaxed_in": "r²SCAN+rVV10", "starting_structure": "a calculated one from the Alexandria database"}, "values": {"electron_mass_mₑ": 8.3, "electron_masses_by_direction_mₑ": {"along a": 4.9, "along b": 6.5, "normal to the ab plane": "over 50"}, "electron_density_of_states_mass_mₑ": 7.6, "effective_density_of_conduction_states_at_300_K_per_cm3": 5.2e+20, "distance_to_the_next_conduction_band_of_its_spin_eV": 0.03, "hole_mass_mₑ": 9.5, "hole_masses_by_direction_mₑ": {"along b": 4.4, "along a": 11, "normal to the ab plane": "over 50"}, "hole_density_of_states_mass_mₑ": 8.6, "effective_density_of_valence_states_at_300_K_per_cm3": 6.3e+20, "distance_to_the_next_valence_band_of_its_spin_eV": 0.02}, "ground_state": {"method": "r²SCAN+rVV10", "program": "dft", "energy_above_hull_meV_per_atom": 5, "magnetic_order": "antiferromagnetic", "kind_of_order_is_decided_in_this_method": false}, "notes_on_the_results": {"notes": ["Electrons: 4.89 mₑ along a, 6.50 along b and 210 normal to the ab plane, with a harmonic mean of 8.26. Their density-of-states mass, with all bands and valleys, is 7.57 mₑ. At the edge's own wavevector, the next band of its spin lies 0.06 eV higher. Among the states within 0.1 eV of the edge, that vertical distance falls to about 0.03 eV.", "Holes: 4.43 mₑ along b, 11.3 along a and 1000 normal to the ab plane, with a harmonic mean of 9.51. Their density-of-states mass, with all bands and valleys, is 8.60 mₑ. At the edge's own wavevector, the next band of its spin lies 0.13 eV lower. Among the states within 0.1 eV of the edge, that vertical distance falls to about 0.02 eV.", "HSE06 puts a band edge in another valley, so the masses may differ from these.", "The gap of these bands, 0.83 eV, is well under HSE06's, 2.52, so their edges may be other states than the real ones, or have other shapes.", "The magnetic cell is twice as large as the crystal's primitive cell. That folds the bands, so the next band can be the same one, brought from another wavevector.", "The remaining notes are on the crystal's structure and ground state.", "The magnetic order is undecided, since the lowest states are too close to rank with confidence. The spins lie 7.2 Å or more apart and hardly couple, so they would be paramagnetic at all but the lowest temperatures.", "The gap depends on the order: in r²SCAN+rVV10 and on the same k-points, another state, with a net moment of 2.0 μB per formula unit, has a gap that is 0.07 eV narrower."], "on_the_method": {"known_error": "We have no test on magnets or on bands as narrow as its electrons' and holes', whose masses depend strongly on the functional, and whose real carriers often hop as small polarons."}}, "run_times": {"this_property": ["r²SCAN+rVV10 single point with band energies, 4 runs (22 atoms, 72 k-points, spin-polarised): from 2.6 min (bands at 46 k-points) to 5.8 min (bands at 320 k-points) on 16 vCPUs (AMD EPYC), summing to 17 min.", "BoltzTraP2, band interpolation and Boltzmann transport (22 atoms, 8 bands, 273 irreducible k-points): 3 s on 4 vCPUs (AMD EPYC).", "Together these used 4.7 vCPU-hours."]}}